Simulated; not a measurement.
{"material": "amorphous Hf₀.₈Sc₀.₂O₁.₉ on InGaSb₂", "family": "amorphous insulators on silicon, germanium and other cubic channels", "design": {"channel": "InGaSb2", "host": "Hf", "guest": "Sc", "share": 0.2, "nitrogen": 0}, "what": "one periodic stack of amorphous Hf₀.₈Sc₀.₂O₁.₉ and InGaSb₂(001), with two interfaces", "formula": "Ga24Hf48In24Sc12O126Sb40", "method": "A stack is periodic, with two abrupt interfaces on InGaSb₂(001), and has no native oxide, interlayer, hydrogen or fixed charge. Both of the channel's faces end in Ga and In. The insulator has just enough extra anions to take the electrons of the faces' cut bonds. The channel is an unstrained, ordered cell of eight atoms, and not a random alloy. The insulator was melted and quenched between the faces by the learned potential PET-MAD, with every mass set to 25 u, under restraints that keep the channel whole, its back bonds free of anions, the anions apart and the film unpolarised. Then r²SCAN relaxed it for up to about eight steps at one k-point, with the channel's inner planes held, and lined up the two sides by the potentials at their atoms. The insulator's edges are medians over 6 cells of the glass alone, which PET-MAD quenched and r²SCAN relaxed. They are from PBE0 with 1/ε∞ of exact exchange, in one snapshot of PET-MAD's zero-point and 300 K vibrations. The channel's edges are HSE06's at r²SCAN's lattice, with the valence edge raised as spin–orbit coupling raises r²SCAN's. The code is our DFT code, but for the channel's lattice and spin–orbit shift and the glass's ε∞, which are VASP's.", "check_against_measurements": {"summary": "This method failed its check, against internal photoemission from one group on 12 channels and photoemission from seven groups on silicon. Between channels, a change in the insulator's conduction edge over the channel's valence edge was 0.68 eV off (root mean square), where 0.5 was allowed and predicting no change gives 0.70. A change of insulator was 0.69 eV off for electrons, against 0.64, and 0.87 for holes, against 0.92. Without silica, both were about twice as far off as predicting no change. Against internal photoemission, the conduction edges of insulators other than silica lay 0.5 eV too low on silicon, on average, and 0.5 eV too high on germanium. Barriers for holes were 0.7 eV too high on average, and Al₂O₃'s and HfO₂'s on silicon 0.9 to 2.3 eV too high. Nine of the alloy channels weren't compared, SiGe among them. The channel's gap, which the barrier for electrons subtracts, is unchecked, as are the density, the permittivity and the bonds.", "properties": {}}, "caveats": ["The potential feels no long-range field, and it sets where the ions near the interface end up, and so the interface's dipole. Melting eight pairs again in r²SCAN moved their mean barriers by up to 0.7 eV, and the standard errors leave that out.", "A stack has a gap if r²SCAN gives it over 0.3 eV at its one k-point. The others are averaged in, and the mean is unsound if they are the majority.", "By our own rule, a cell is partly crystallised if its cations' strongest Bragg peak is over half a perfect crystal's. Glassy ones have 0.15 to 0.4 of it, and some lie between.", "The hybrid's gaps of these glasses can miss those of real films by about 2 eV either way. Silica's is 9.9 eV against a measured 8.9 (Afanas'ev and Stesmans, 2000)."], "caution": "Some of these results are doubtful; see the notes after them.", "this_stack": {"electron_barrier_ev": 2.82, "hole_barrier_ev": 3.293, "r2scan_gap_at_one_k_point_ev": 0.85}, "mean_of_all_stacks": {"electron_barrier_ev": 2.948, "hole_barrier_ev": 3.164, "percent_with_a_gap": 100.0}, "partly_crystallised": false, "strongest_bragg_peak_of_the_cations": 0.148, "mean_atom_of_the_channel_faces": {"bonds_to_insulator_anions": 2.062, "bonds_to_insulator_cations": 0.0, "bonds_along_the_face": 0.0, "share_with_under_four_bonds": 0.0}, "largest_force_left_ev_angstrom": 0.32, "quench_ps": 13.8, "structure_from_learned_potential": {"lattice_angstrom": [[12.697, 0.0, 0.0], [0.0, 12.697, 0.0], [0.0, 0.0, 33.912]], "sites_fractional": [["Ga", 0.9418, 0.9704, 0.4735], ["In", 0.3047, 0.3231, 0.4774], ["Ga", 0.9766, 0.4586, 0.4645], ["In", 0.2609, 0.7525, 0.4706], ["Ga", 0.5721, 0.0422, 0.4658], ["In", 0.771, 0.2616, 0.4567], ["Ga", 0.4972, 0.5017, 0.4524], ["In", 0.713, 0.7035, 0.4651], ["Sb", 0.1293, 0.3671, 0.4239], ["Sb", 0.393, 0.1359, 0.4328], ["Sb", 0.1045, 0.8735, 0.428], ["Sb", 0.3751, 0.6344, 0.4133], ["Sb", 0.6222, 0.3757, 0.4137], ["Sb", 0.8928, 0.1151, 0.4188], ["Sb", 0.6236, 0.8711, 0.4193], ["Sb", 0.8855, 0.6175, 0.4227], ["Ga", 0.0082, 0.2494, 0.375], ["In", 0.2497, 0.0028, 0.3807], ["Ga", 0.0028, 0.7518, 0.3761], ["In", 0.2445, 0.4974, 0.373], ["Ga", 0.4967, 0.2449, 0.3753], ["In", 0.7514, 0.999, 0.373], ["Ga", 0.5012, 0.757, 0.3723], ["In", 0.7552, 0.5054, 0.3719], ["Sb", 0.1164, 0.125, 0.3276], ["Sb", 0.3836, 0.375, 0.3276], ["Sb", 0.1164, 0.625, 0.3276], ["Sb", 0.3836, 0.875, 0.3276], ["Sb", 0.6164, 0.125, 0.3276], ["Sb", 0.8836, 0.375, 0.3276], ["Sb", 0.6164, 0.625, 0.3276], ["Sb", 0.8836, 0.875, 0.3276], ["Ga", 0.0, 0.0, 0.2808], ["In", 0.25, 0.25, 0.2808], ["Ga", 0.0, 0.5, 0.2808], ["In", 0.25, 0.75, 0.2808], ["Ga", 0.5, 0.0, 0.2808], ["In", 0.75, 0.25, 0.2808], ["Ga", 0.5, 0.5, 0.2808], ["In", 0.75, 0.75, 0.2808], ["Sb", 0.1164, 0.375, 0.234], ["Sb", 0.3836, 0.125, 0.234], ["Sb", 0.1164, 0.875, 0.234], ["Sb", 0.3836, 0.625, 0.234], ["Sb", 0.6164, 0.375, 0.234], ["Sb", 0.8836, 0.125, 0.234], ["Sb", 0.6164, 0.875, 0.234], ["Sb", 0.8836, 0.625, 0.234], ["Ga", 0.0, 0.25, 0.1872], ["In", 0.25, 0.0, 0.1872], ["Ga", 0.0, 0.75, 0.1872], ["In", 0.25, 0.5, 0.1872], ["Ga", 0.5, 0.25, 0.1872], ["In", 0.75, 0.0, 0.1872], ["Ga", 0.5, 0.75, 0.1872], ["In", 0.75, 0.5, 0.1872], ["Sb", 0.1164, 0.125, 0.1404], ["Sb", 0.3836, 0.375, 0.1404], ["Sb", 0.1164, 0.625, 0.1404], ["Sb", 0.3836, 0.875, 0.1404], ["Sb", 0.6164, 0.125, 0.1404], ["Sb", 0.8836, 0.375, 0.1404], ["Sb", 0.6164, 0.625, 0.1404], ["Sb", 0.8836, 0.875, 0.1404], ["Ga", 0.9997, 0.001, 0.0911], ["In", 0.2562, 0.2466, 0.092], ["Ga", 0.0062, 0.4948, 0.0973], ["In", 0.245, 0.7579, 0.0902], ["Ga", 0.5047, 0.9973, 0.0928], ["In", 0.7569, 0.2379, 0.0888], ["Ga", 0.4947, 0.4989, 0.0933], ["In", 0.75, 0.7502, 0.0948], ["Sb", 0.1297, 0.3913, 0.0485], ["Sb", 0.38, 0.1099, 0.0438], ["Sb", 0.1058, 0.8808, 0.0382], ["Sb", 0.3801, 0.6255, 0.046], ["Sb", 0.6029, 0.3641, 0.0474], ["Sb", 0.8965, 0.1145, 0.0373], ["Sb", 0.6252, 0.8742, 0.0461], ["Sb", 0.8917, 0.622, 0.0546], ["Ga", 0.0073, 0.2825, 0.0002], ["In", 0.212, 0.0447, 0.9923], ["Ga", 0.9793, 0.7377, 0.9968], ["In", 0.1991, 0.5708, 0.9985], ["Ga", 0.4764, 0.2485, 0.9985], ["In", 0.7862, 0.9411, 0.9925], ["Ga", 0.5158, 0.7362, 0.003], ["In", 0.7713, 0.471, 0.0158], ["O", 0.6581, 0.8834, 0.821], ["Hf", 0.7213, 0.7185, 0.6337], ["O", 0.6627, 0.1715, 0.8734], ["O", 0.2651, 0.4364, 0.7906], ["O", 0.8262, 0.8951, 0.4892], ["O", 0.9275, 0.2895, 0.7552], ["O", 0.2525, 0.5237, 0.6939], ["Hf", 0.5709, 0.5351, 0.872], ["O", 0.7798, 0.3792, 0.6291], ["O", 0.4768, 0.186, 0.6704], ["Sc", 0.8737, 0.5797, 0.8565], ["O", 0.0418, 0.652, 0.6727], ["Hf", 0.2272, 0.3299, 0.9475], ["Hf", 0.7973, 0.2226, 0.6535], ["O", 0.7706, 0.4477, 0.7358], ["Hf", 0.917, 0.4272, 0.9377], ["Hf", 0.723, 0.8768, 0.533], ["O", 0.4144, 0.7999, 0.9752], ["Sc", 0.5943, 0.2121, 0.714], ["Hf", 0.2097, 0.4699, 0.577], ["O", 0.1956, 0.8207, 0.522], ["O", 0.5644, 0.0397, 0.7191], ["Hf", 0.0477, 0.274, 0.635], ["Hf", 0.3586, 0.7997, 0.7443], ["O", 0.8415, 0.3563, 0.8954], ["Hf", 0.6354, 0.4328, 0.7686], ["O", 0.9902, 0.7368, 0.5375], ["O", 0.896, 0.6152, 0.599], ["O", 0.8095, 0.5342, 0.9605], ["O", 0.1268, 0.0491, 0.7422], ["O", 0.6601, 0.2657, 0.7677], ["Hf", 0.1618, 0.3991, 0.7105], ["O", 0.5828, 0.7568, 0.657], ["O", 0.6344, 0.2877, 0.5633], ["O", 0.7318, 0.0461, 0.7782], ["O", 0.3508, 0.7398, 0.7991], ["Hf", 0.7131, 0.9727, 0.7229], ["O", 0.0542, 0.4083, 0.6682], ["O", 0.9879, 0.8986, 0.7976], ["O", 0.1467, 0.2333, 0.683], ["Hf", 0.7039, 0.0413, 0.838], ["O", 0.8806, 0.3587, 0.9913], ["O", 0.2459, 0.6828, 0.9016], ["O", 0.812, 0.4546, 0.5501], ["Hf", 0.9795, 0.7264, 0.7939], ["Hf", 0.8012, 0.1935, 0.7657], ["O", 0.5128, 0.7576, 0.7519], ["Hf", 0.9283, 0.0968, 0.5738], ["O", 0.5402, 0.485, 0.8152], ["O", 0.852, 0.7806, 0.9719], ["Hf", 0.6756, 0.1426, 0.5402], ["Sc", 0.5354, 0.2385, 0.6137], ["O", 0.833, 0.9805, 0.8569], ["O", 0.354, 0.9528, 0.7554], ["Hf", 0.9474, 0.0357, 0.8258], ["O", 0.8567, 0.0743, 0.6296], ["O", 0.911, 0.6129, 0.7562], ["Sc", 0.9066, 0.4515, 0.7675], ["Hf", 0.5189, 0.6663, 0.5285], ["Sc", 0.3071, 0.216, 0.6592], ["O", 0.5024, 0.9709, 0.6359], ["Hf", 0.6928, 0.7477, 0.7911], ["Hf", 0.9963, 0.531, 0.6325], ["Hf", 0.6047, 0.0931, 0.9264], ["O", 0.0639, 0.8171, 0.9095], ["Hf", 0.1431, 0.9374, 0.8919], ["O", 0.198, 0.2988, 0.6128], ["O", 0.3474, 0.4664, 0.6018], ["O", 0.0422, 0.2185, 0.5428], ["Hf", 0.7417, 0.6755, 0.9438], ["Hf", 0.6834, 0.4299, 0.5829], ["O", 0.551, 0.234, 0.9502], ["O", 0.439, 0.8266, 0.8875], ["O", 0.7177, 0.5887, 0.8896], ["Hf", 0.0068, 0.94, 0.7375], ["O", 0.6773, 0.5662, 0.6237], ["O", 0.9112, 0.2463, 0.6024], ["Hf", 0.4724, 0.6297, 0.7974], ["O", 0.069, 0.454, 0.7521], ["O", 0.2984, 0.7319, 0.6305], ["O", 0.9758, 0.9385, 0.5972], ["O", 0.9968, 0.9997, 0.524], ["Sc", 0.304, 0.5282, 0.8942], ["Hf", 0.4446, 0.8084, 0.6333], ["O", 0.5854, 0.4918, 0.7079], ["O", 0.379, 0.7249, 0.5146], ["O", 0.9957, 0.4954, 0.5172], ["O", 0.8615, 0.7769, 0.6547], ["O", 0.0301, 0.4111, 0.5895], ["O", 0.2413, 0.9712, 0.9368], ["Hf", 0.7362, 0.3092, 0.8584], ["O", 0.9868, 0.7861, 0.7343], ["O", 0.3853, 0.8824, 0.5831], ["O", 0.6833, 0.3115, 0.6851], ["O", 0.7776, 0.6955, 0.5231], ["O", 0.6482, 0.1686, 0.4821], ["O", 0.2746, 0.0782, 0.5521], ["O", 0.8231, 0.6999, 0.8163], ["O", 0.6217, 0.9933, 0.5138], ["O", 0.5914, 0.9922, 0.8779], ["Hf", 0.9292, 0.3389, 0.5443], ["Hf", 0.0416, 0.1944, 0.731], ["O", 0.3141, 0.3477, 0.8986], ["Hf", 0.2021, 0.6584, 0.6698], ["Sc", 0.3229, 0.7556, 0.8578], ["O", 0.2329, 0.3386, 0.5345], ["O", 0.9601, 0.5547, 0.9068], ["Hf", 0.5905, 0.8341, 0.8728], ["O", 0.1666, 0.8574, 0.5941], ["Hf", 0.1276, 0.5134, 0.8079], ["Sc", 0.5797, 0.66, 0.7102], ["O", 0.1188, 0.6577, 0.7903], ["O", 0.6712, 0.1554, 0.6278], ["O", 0.3193, 0.3425, 0.7054], ["Hf", 0.8983, 0.6108, 0.5418], ["Hf", 0.0865, 0.6618, 0.9028], ["O", 0.1803, 0.1916, 0.9708], ["O", 0.4037, 0.8616, 0.6878], ["O", 0.4123, 0.5782, 0.7461], ["Hf", 0.3335, 0.3141, 0.7688], ["O", 0.9488, 0.2148, 0.6806], ["O", 0.551, 0.3976, 0.6236], ["Sc", 0.6607, 0.9991, 0.6163], ["O", 0.6332, 0.6087, 0.768], ["O", 0.688, 0.7985, 0.9133], ["O", 0.5806, 0.602, 0.4778], ["O", 0.8952, 0.3452, 0.4832], ["O", 0.7277, 0.0402, 0.9511], ["O", 0.1499, 0.5606, 0.6212], ["O", 0.6041, 0.3796, 0.8806], ["O", 0.6998, 0.8341, 0.5917], ["O", 0.7336, 0.6475, 0.6915], ["O", 0.2344, 0.8841, 0.8525], ["O", 0.568, 0.5298, 0.5584], ["O", 0.8833, 0.527, 0.6754], ["O", 0.6222, 0.6634, 0.9777], ["Hf", 0.059, 0.8662, 0.5501], ["Hf", 0.4797, 0.5363, 0.6111], ["Sc", 0.4655, 0.3487, 0.9198], ["O", 0.8743, 0.9694, 0.7112], ["O", 0.2968, 0.0436, 0.6422], ["O", 0.8232, 0.1778, 0.826], ["O", 0.5421, 0.0951, 0.5743], ["Hf", 0.7294, 0.4701, 0.6774], ["O", 0.4668, 0.5033, 0.915], ["Hf", 0.8952, 0.9336, 0.652], ["O", 0.1733, 0.2627, 0.755], ["Sc", 0.391, 0.905, 0.9376], ["O", 0.7512, 0.1403, 0.7099], ["O", 0.7247, 0.9378, 0.6639], ["Hf", 0.4323, 0.0202, 0.6894], ["O", 0.9489, 0.0914, 0.7667], ["O", 0.9948, 0.6883, 0.8532], ["O", 0.4607, 0.6898, 0.5868], ["O", 0.3287, 0.1278, 0.7144], ["O", 0.3414, 0.1812, 0.7981], ["O", 0.4547, 0.5926, 0.666], ["O", 0.0635, 0.0485, 0.8616], ["Hf", 0.4203, 0.4755, 0.7055], ["O", 0.5833, 0.6969, 0.8371], ["O", 0.8307, 0.1983, 0.5367], ["O", 0.4063, 0.6019, 0.8527], ["O", 0.601, 0.7888, 0.5152], ["O", 0.2278, 0.4912, 0.9466], ["O", 0.3796, 0.2053, 0.6039], ["O", 0.0751, 0.6556, 0.9678], ["Sc", 0.1436, 0.9806, 0.6303], ["O", 0.2354, 0.7488, 0.7151], ["O", 0.0866, 0.1194, 0.6067], ["O", 0.1623, 0.5305, 0.8648], ["O", 0.2343, 0.6065, 0.5526], ["Hf", 0.9, 0.6729, 0.7023], ["Hf", 0.2854, 0.7527, 0.5665], ["Hf", 0.3929, 0.0452, 0.5892], ["O", 0.7539, 0.4128, 0.8131], ["O", 0.4842, 0.0198, 0.9486], ["Hf", 0.191, 0.2059, 0.5639], ["O", 0.4813, 0.3585, 0.7487], ["O", 0.0549, 0.3483, 0.95], ["O", 0.7662, 0.0196, 0.5644], ["O", 0.0482, 0.9448, 0.6753], ["O", 0.4069, 0.442, 0.4864], ["Hf", 0.271, 0.079, 0.7636], ["O", 0.7286, 0.8251, 0.7425], ["O", 0.9682, 0.4902, 0.8205], ["O", 0.3743, 0.3282, 0.9724]]}, "structure_after_r2scan": {"lattice_angstrom": [[12.697, 0.0, 0.0], [0.0, 12.697, 0.0], [0.0, 0.0, 33.912]], "sites_fractional": [["Ga", 0.9456, 0.9745, 0.4764], ["In", 0.3067, 0.3326, 0.4786], ["Ga", 0.9768, 0.4666, 0.4662], ["In", 0.2595, 0.759, 0.4721], ["Ga", 0.5722, 0.0477, 0.4665], ["In", 0.7716, 0.2695, 0.4567], ["Ga", 0.4974, 0.5083, 0.4538], ["In", 0.7178, 0.7071, 0.4651], ["Sb", 0.1282, 0.3688, 0.4261], ["Sb", 0.3949, 0.1434, 0.4341], ["Sb", 0.1036, 0.876, 0.4292], ["Sb", 0.3728, 0.6374, 0.4147], ["Sb", 0.6211, 0.3806, 0.4148], ["Sb", 0.892, 0.1175, 0.421], ["Sb", 0.621, 0.8735, 0.4215], ["Sb", 0.8869, 0.6198, 0.4224], ["Ga", 0.0084, 0.2496, 0.3754], ["In", 0.2519, 0.0059, 0.3816], ["Ga", 0.0036, 0.7527, 0.3757], ["In", 0.2437, 0.497, 0.3737], ["Ga", 0.4983, 0.2474, 0.3753], ["In", 0.7518, 0.9986, 0.374], ["Ga", 0.5014, 0.7571, 0.3727], ["In", 0.7563, 0.5064, 0.3718], ["Sb", 0.1164, 0.125, 0.3276], ["Sb", 0.3836, 0.375, 0.3276], ["Sb", 0.1164, 0.625, 0.3276], ["Sb", 0.3836, 0.875, 0.3276], ["Sb", 0.6164, 0.125, 0.3276], ["Sb", 0.8836, 0.375, 0.3276], ["Sb", 0.6164, 0.625, 0.3276], ["Sb", 0.8836, 0.875, 0.3276], ["Ga", 0.0, 0.0, 0.2808], ["In", 0.25, 0.25, 0.2808], ["Ga", 0.0, 0.5, 0.2808], ["In", 0.25, 0.75, 0.2808], ["Ga", 0.5, 0.0, 0.2808], ["In", 0.75, 0.25, 0.2808], ["Ga", 0.5, 0.5, 0.2808], ["In", 0.75, 0.75, 0.2808], ["Sb", 0.1164, 0.375, 0.234], ["Sb", 0.3836, 0.125, 0.234], ["Sb", 0.1164, 0.875, 0.234], ["Sb", 0.3836, 0.625, 0.234], ["Sb", 0.6164, 0.375, 0.234], ["Sb", 0.8836, 0.125, 0.234], ["Sb", 0.6164, 0.875, 0.234], ["Sb", 0.8836, 0.625, 0.234], ["Ga", 0.0, 0.25, 0.1872], ["In", 0.25, 0.0, 0.1872], ["Ga", 0.0, 0.75, 0.1872], ["In", 0.25, 0.5, 0.1872], ["Ga", 0.5, 0.25, 0.1872], ["In", 0.75, 0.0, 0.1872], ["Ga", 0.5, 0.75, 0.1872], ["In", 0.75, 0.5, 0.1872], ["Sb", 0.1164, 0.125, 0.1404], ["Sb", 0.3836, 0.375, 0.1404], ["Sb", 0.1164, 0.625, 0.1404], ["Sb", 0.3836, 0.875, 0.1404], ["Sb", 0.6164, 0.125, 0.1404], ["Sb", 0.8836, 0.375, 0.1404], ["Sb", 0.6164, 0.625, 0.1404], ["Sb", 0.8836, 0.875, 0.1404], ["Ga", 0.9974, 0.0006, 0.0915], ["In", 0.2548, 0.2491, 0.092], ["Ga", 0.0037, 0.4974, 0.0973], ["In", 0.2461, 0.7574, 0.0904], ["Ga", 0.5026, 0.9982, 0.0929], ["In", 0.7562, 0.2361, 0.089], ["Ga", 0.4954, 0.4985, 0.0931], ["In", 0.7483, 0.7509, 0.095], ["Sb", 0.1243, 0.3916, 0.0487], ["Sb", 0.3778, 0.1133, 0.0434], ["Sb", 0.1023, 0.8786, 0.0394], ["Sb", 0.378, 0.6242, 0.0457], ["Sb", 0.6022, 0.362, 0.0469], ["Sb", 0.8985, 0.1168, 0.0378], ["Sb", 0.6195, 0.8723, 0.047], ["Sb", 0.885, 0.6179, 0.054], ["Ga", 0.0215, 0.279, 0.9949], ["In", 0.2003, 0.0531, 0.9964], ["Ga", 0.974, 0.7364, 0.9974], ["In", 0.1936, 0.5681, 0.0007], ["Ga", 0.4733, 0.252, 0.9973], ["In", 0.781, 0.9467, 0.9962], ["Ga", 0.5141, 0.7339, 0.003], ["In", 0.7762, 0.4582, 0.0149], ["O", 0.6426, 0.8792, 0.824], ["Hf", 0.7391, 0.7182, 0.6322], ["O", 0.6584, 0.1662, 0.8733], ["O", 0.2525, 0.4221, 0.807], ["O", 0.8322, 0.8961, 0.4928], ["O", 0.9299, 0.2944, 0.7578], ["O", 0.2585, 0.5341, 0.6918], ["Hf", 0.5956, 0.5225, 0.8671], ["O", 0.7785, 0.386, 0.6345], ["O", 0.472, 0.2042, 0.669], ["Sc", 0.8629, 0.5753, 0.8549], ["O", 0.0429, 0.6612, 0.6723], ["Hf", 0.2234, 0.3396, 0.9459], ["Hf", 0.7966, 0.2308, 0.6577], ["O", 0.7722, 0.4644, 0.7432], ["Hf", 0.9077, 0.4205, 0.9341], ["Hf", 0.7254, 0.8836, 0.5352], ["O", 0.421, 0.8037, 0.9734], ["Sc", 0.5819, 0.2245, 0.7116], ["Hf", 0.2161, 0.4772, 0.5789], ["O", 0.1878, 0.8224, 0.5248], ["O", 0.5568, 0.054, 0.7182], ["Hf", 0.0456, 0.2826, 0.6359], ["Hf", 0.3429, 0.8135, 0.7424], ["O", 0.8358, 0.3495, 0.8903], ["Hf", 0.6339, 0.4452, 0.772], ["O", 0.9865, 0.7387, 0.5498], ["O", 0.8737, 0.6211, 0.6054], ["O", 0.799, 0.5237, 0.9595], ["O", 0.1274, 0.0617, 0.7465], ["O", 0.6894, 0.2884, 0.7882], ["Hf", 0.1706, 0.408, 0.7087], ["O", 0.5937, 0.7622, 0.6535], ["O", 0.6382, 0.2929, 0.5665], ["O", 0.7206, 0.048, 0.7804], ["O", 0.3554, 0.7703, 0.7988], ["Hf", 0.6997, 0.9777, 0.7253], ["O", 0.0573, 0.4192, 0.669], ["O", 0.9893, 0.9058, 0.8009], ["O", 0.1479, 0.2477, 0.6847], ["Hf", 0.6955, 0.0331, 0.8402], ["O", 0.8857, 0.3478, 0.9884], ["O", 0.2326, 0.6865, 0.9023], ["O", 0.8119, 0.4591, 0.5547], ["Hf", 0.9844, 0.7345, 0.7972], ["Hf", 0.8046, 0.1926, 0.768], ["O", 0.4632, 0.7134, 0.7416], ["Hf", 0.9259, 0.1041, 0.5764], ["O", 0.5204, 0.4849, 0.8149], ["O", 0.8453, 0.7789, 0.9734], ["Hf", 0.6761, 0.1502, 0.5401], ["Sc", 0.5294, 0.246, 0.6124], ["O", 0.8258, 0.9711, 0.8574], ["O", 0.3509, 0.9717, 0.7499], ["Hf", 0.9399, 0.0407, 0.8307], ["O", 0.848, 0.0826, 0.6322], ["O", 0.9271, 0.6215, 0.7576], ["Sc", 0.924, 0.4612, 0.7617], ["Hf", 0.5179, 0.6706, 0.5291], ["Sc", 0.308, 0.2266, 0.6592], ["O", 0.5032, 0.9775, 0.6369], ["Hf", 0.6833, 0.747, 0.7952], ["Hf", 0.9923, 0.5371, 0.6346], ["Hf", 0.5947, 0.0956, 0.9271], ["O", 0.0457, 0.8151, 0.9163], ["Hf", 0.1218, 0.9376, 0.8987], ["O", 0.1965, 0.3134, 0.6143], ["O", 0.349, 0.4778, 0.6069], ["O", 0.0447, 0.2293, 0.547], ["Hf", 0.7372, 0.6741, 0.9464], ["Hf", 0.6837, 0.4353, 0.5872], ["O", 0.5467, 0.2401, 0.9494], ["O", 0.4166, 0.8338, 0.8863], ["O", 0.7244, 0.5963, 0.8906], ["Hf", 0.004, 0.9521, 0.7416], ["O", 0.6716, 0.5661, 0.6297], ["O", 0.9069, 0.2521, 0.6052], ["Hf", 0.4488, 0.6284, 0.7967], ["O", 0.0859, 0.4597, 0.7522], ["O", 0.302, 0.7394, 0.631], ["O", 0.9796, 0.9519, 0.6026], ["O", 0.9942, 0.0054, 0.5284], ["Sc", 0.2981, 0.5356, 0.892], ["Hf", 0.4518, 0.8133, 0.6333], ["O", 0.5885, 0.5094, 0.7108], ["O", 0.3799, 0.7392, 0.5155], ["O", 0.9927, 0.5041, 0.5195], ["O", 0.8673, 0.7894, 0.6578], ["O", 0.0191, 0.4193, 0.5927], ["O", 0.2259, 0.9755, 0.9412], ["Hf", 0.7271, 0.3032, 0.853], ["O", 0.9889, 0.7972, 0.7371], ["O", 0.3884, 0.8877, 0.5837], ["O", 0.6931, 0.3239, 0.6945], ["O", 0.7809, 0.6943, 0.5227], ["O", 0.6475, 0.1765, 0.4829], ["O", 0.2719, 0.0805, 0.5539], ["O", 0.8214, 0.707, 0.8137], ["O", 0.6259, 0.0001, 0.5145], ["O", 0.5878, 0.985, 0.8817], ["Hf", 0.9285, 0.3447, 0.5455], ["Hf", 0.0472, 0.2047, 0.7338], ["O", 0.3095, 0.3541, 0.8977], ["Hf", 0.2034, 0.6657, 0.6678], ["Sc", 0.299, 0.7638, 0.8553], ["O", 0.2373, 0.3464, 0.5369], ["O", 0.9468, 0.5532, 0.9064], ["Hf", 0.5692, 0.8282, 0.8754], ["O", 0.1664, 0.8652, 0.5977], ["Hf", 0.124, 0.5142, 0.8139], ["Sc", 0.5905, 0.6813, 0.7089], ["O", 0.1246, 0.663, 0.7974], ["O", 0.6626, 0.1689, 0.6357], ["O", 0.3274, 0.3524, 0.7077], ["Hf", 0.8935, 0.6134, 0.546], ["Hf", 0.0742, 0.6603, 0.9056], ["O", 0.1518, 0.2027, 0.9762], ["O", 0.4079, 0.8637, 0.6881], ["O", 0.3869, 0.5171, 0.7578], ["Hf", 0.3441, 0.3421, 0.7735], ["O", 0.9504, 0.2225, 0.6831], ["O", 0.5464, 0.4017, 0.626], ["Sc", 0.6633, 0.0154, 0.6192], ["O", 0.6202, 0.6183, 0.7703], ["O", 0.6583, 0.7873, 0.9179], ["O", 0.5818, 0.6099, 0.479], ["O", 0.8931, 0.3543, 0.485], ["O", 0.7112, 0.0413, 0.9556], ["O", 0.1441, 0.5704, 0.6202], ["O", 0.6002, 0.3667, 0.8811], ["O", 0.7225, 0.8393, 0.5937], ["O", 0.7468, 0.6578, 0.6927], ["O", 0.2038, 0.8878, 0.8562], ["O", 0.5741, 0.5378, 0.5615], ["O", 0.8922, 0.5276, 0.6827], ["O", 0.6236, 0.6546, 0.983], ["Hf", 0.0565, 0.8711, 0.5548], ["Hf", 0.4846, 0.5471, 0.6136], ["Sc", 0.4623, 0.3567, 0.9175], ["O", 0.8627, 0.9623, 0.7178], ["O", 0.2981, 0.0475, 0.6425], ["O", 0.8289, 0.1696, 0.8287], ["O", 0.5436, 0.1031, 0.5761], ["Hf", 0.7343, 0.4805, 0.6827], ["O", 0.4695, 0.5106, 0.9049], ["Hf", 0.8906, 0.9454, 0.6569], ["O", 0.1873, 0.2643, 0.7569], ["Sc", 0.3774, 0.9096, 0.9383], ["O", 0.748, 0.1462, 0.7139], ["O", 0.7207, 0.9498, 0.6669], ["Hf", 0.4238, 0.0225, 0.6896], ["O", 0.9471, 0.0972, 0.7689], ["O", 0.9856, 0.6888, 0.8549], ["O", 0.4596, 0.6948, 0.5874], ["O", 0.3247, 0.1385, 0.7103], ["O", 0.3648, 0.2001, 0.7939], ["O", 0.4572, 0.6054, 0.6682], ["O", 0.0422, 0.0537, 0.8717], ["Hf", 0.4276, 0.4819, 0.705], ["O", 0.5678, 0.6898, 0.8385], ["O", 0.8317, 0.205, 0.5381], ["O", 0.3554, 0.6103, 0.8437], ["O", 0.6021, 0.793, 0.5231], ["O", 0.2349, 0.495, 0.9488], ["O", 0.3713, 0.2112, 0.6024], ["O", 0.0682, 0.6486, 0.9698], ["Sc", 0.1375, 0.9898, 0.6329], ["O", 0.222, 0.7599, 0.7138], ["O", 0.0891, 0.1317, 0.6103], ["O", 0.1443, 0.528, 0.8712], ["O", 0.2438, 0.6111, 0.5536], ["Hf", 0.9103, 0.6837, 0.7045], ["Hf", 0.2865, 0.7609, 0.5674], ["Hf", 0.3919, 0.0483, 0.5896], ["O", 0.723, 0.4627, 0.8281], ["O", 0.4659, 0.0306, 0.9466], ["Hf", 0.1968, 0.214, 0.5664], ["O", 0.508, 0.3466, 0.7457], ["O", 0.0553, 0.3595, 0.9452], ["O", 0.7648, 0.0301, 0.5667], ["O", 0.0419, 0.9655, 0.68], ["O", 0.4117, 0.4481, 0.4899], ["Hf", 0.2749, 0.1062, 0.7618], ["O", 0.6734, 0.8251, 0.7427], ["O", 0.9639, 0.4846, 0.8182], ["O", 0.3677, 0.327, 0.9714]]}, "definitions": "The barrier for holes is the channel's valence edge less the insulator's, and that for electrons is the insulator's conduction edge less the channel's. By our own rule, the glass's valence edge passes over one filled level for every 20 anions, which in oxides usually puts it 0.2 to 0.7 eV under the highest, and with nitrogen can put it further. Its conduction edge passes over up to as many empty levels that are spread over fewer than ten atoms.", "notes_on_the_results": {"caveats": ["The channel has next to no gap in this calculation, and any that the real one has would lower the barrier for electrons."]}, "run_times": ["r²SCAN and HSE06 on the channel's crystal in our DFT code (8 atoms): 296 s on 16 vCPUs (Intel Xeon).", "melt, quench and vibrations of the glass with PET-MAD, 6 runs (87 atoms): 2,039 to 2,196 s each on 4 vCPUs (AMD EPYC).", "r²SCAN relaxation of the glass in our DFT code, 6 runs (87 atoms): 123 to 295 s each on 16 vCPUs (AMD EPYC, Intel Xeon).", "levels of the glass in our DFT code, once with HSE06 and twice with dielectric-dependent PBE0, 6 runs (87 atoms): 292 to 955 s each on 16 vCPUs (AMD EPYC, Intel Xeon).", "melt and quench of the insulator on the channel with PET-MAD, 10 runs (274 atoms): 1,063 to 1,516 s each on 16 vCPUs (AMD EPYC, Intel Xeon).", "r²SCAN relaxation of the stack in our DFT code, 10 runs (274 atoms): 603 to 1,373 s each on 16 vCPUs (AMD EPYC, Intel Xeon)."]}